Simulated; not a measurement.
{"formula": "Zr4VZn3", "space_group": "P4/mmm", "property": "plasma frequency and Fermi velocity", "method": {"name": "r²SCAN", "program": "The DFT code and BoltzTraP2 26.3.1", "known_error": "In our tests on 28 metals, its plasma frequencies missed the measured ones by 13% in the median and were mostly too high, most of all in the magnets Fe and FeSn, at 1.7 and 2.6 times the measured."}, "notes": ["BoltzTraP2 interpolated the bands from 3087 irreducible k-points. The sums over the Fermi surface are at 300 K, without spin–orbit coupling. The plasma frequency is Drude's, unscreened. All electrons are taken to have one mean free path λ, which isn't calculated. Correlations that make electrons heavier are left out.", "These are the figures of the magnetic order that is given, and can change much with that order.", "The remaining notes are on the crystal's structure and ground state.", "r²SCAN can give a metal moments that are too large, or that the real one lacks, and can choose the wrong order."], "values": {"plasma_frequency_eV": 1.55, "rms_fermi_velocity_1e5_m_per_s": 2.59, "resistivity_times_mean_free_path_1e-16_ohm_m2": 58.0, "lowest_plasma_frequency_eV": 1.31, "highest_plasma_frequency_eV": 1.65, "resistivity_times_mean_free_path_along_best_axis_1e-16_ohm_m2": 52.5, "resistivity_times_mean_free_path_along_worst_axis_1e-16_ohm_m2": 73.2}, "structure": {"cell": {"a": 3.346, "c": 13.336}, "sites": [["Zr", "2g", 0, 0, 0.1277], ["Zr", "2g", 0, 0, 0.3762], ["V", "1c", 0.5, 0.5, 0], ["Zn", "1d", 0.5, 0.5, 0.5], ["Zn", "2h", 0.5, 0.5, 0.2517]], "relaxed_in": "r²SCAN", "starting_structure": "a calculated one from the Alexandria database"}, "ground_state": {"method": "r²SCAN", "program": "dft", "energy_above_hull_meV_per_atom": 0, "magnetic_order": "antiferromagnetic"}, "notes_on_the_results": {"notes": ["The plasma frequency is 1.65 eV in the ab plane and 1.31 along c, with a root mean square of 1.55. On their own k-mesh, these sums have 0.25 states per eV and atom at the Fermi level.", "The resistivity times λ is 52.5 × 10⁻¹⁶ Ω m² in the ab plane and 73.2 along c, with a harmonic mean of 58.0."]}, "run_times": {"this_property": ["r²SCAN single point with band energies, 16 runs (16 atoms, 512 k-points, spin-polarised): from 32 s (bands at 40 k-points) to 99 s (bands at 320 k-points) on 16 vCPUs (AMD EPYC), summing to 19 min.", "BoltzTraP2, band interpolation and Boltzmann transport, 6 runs (16 atoms, 24 bands): from 3 s (40 irreducible k-points) to 87 s (3,087 irreducible k-points) on 4 vCPUs (AMD EPYC), summing to 2.0 min.", "Together these used 5.2 vCPU-hours."]}}